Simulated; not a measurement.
{"formula": "CsTlWBr6", "space_group": "P-31c", "property": "magnetic ordering temperature, exchange couplings and magnons", "method": {"name": "r²SCAN+U+rVV10 (U = 3 eV on W) fit to collinear orders' energies, with a classical Monte Carlo", "program": "The DFT code and UppASD 6.0.2", "known_error": "On oxides and fluorides with a U it was mostly too low, and came within a quarter of the measured ordering temperature for 7 of 9 in our first test but only 1 of 11 in a second, where it gave 0.1 to 2 times the measured one, and it was far too high for a ferromagnetic iodide."}, "notes": ["The couplings are from the energies of collinear orders, with the relaxed crystal held. 9 runs were made, in cells of up to 36 atoms. The k-meshes have 24 to 48 points.", "The magnons are from linear spin-wave theory without anisotropy.", "The Curie–Weiss temperature is much rougher than an ordering temperature, and can have the wrong sign where couplings compete.", "A coupling's neighbours are the number of such pairs that an atom of its first site has, on average.", "With the same couplings, quantum spins S would have mean-field and Curie–Weiss temperatures (S + 1)/S times as large as these classical ones.", "With a U the couplings and magnons may still be too strong. Classical spins order too low, which can hide that in the temperature.", "The values leave out spin–orbit coupling.", "The remaining notes are on the crystal's structure and ground state.", "The magnetic orders were compared without spin–orbit coupling, which is strong on W, and can change which is lowest.", "r²SCAN+U+rVV10 can choose the wrong magnetic order, or give one to a crystal that really has none."], "caution": "The crystal's structure or ground state is in some doubt; see the notes after the results.", "structure": {"cell": {"a": 8.028, "c": 12.685}, "sites": [["Cs", "2b", 0, 0, 0], ["Tl", "2c", "1/3", "2/3", 0.25], ["W", "2d", "2/3", "1/3", 0.25], ["Br", "12i", 0.0689, 0.4131, 0.6329]], "relaxed_in": "r²SCAN+U+rVV10 (U = 3 eV on W)", "starting_structure": "a calculated one from the Alexandria database"}, "values": {"curie_temperature_K": 7.6, "mean_field_temperature_K": 9.6, "curie_weiss_temperature_K": 9.6, "model_keeps_the_order": true, "magnon_bandwidth_meV": 3.4, "spin_wave_stiffness_meV_Å2": 25, "exchange_stiffness_pJ_per_m": 0.06, "mean_spins_with_what_they_induce_μB": {"W": 2.0}, "chief_couplings": [{"pair": "W–W", "distance_Å": 7.86, "neighbours": 6, "J_meV": 0.21}, {"pair": "W–W", "distance_Å": 8.03, "neighbours": 6, "J_meV": 0.22}, {"pair": "W–W", "distance_Å": 11.23, "neighbours": 6, "J_meV": -0.01}]}, "ground_state": {"method": "r²SCAN+U+rVV10", "program": "dft", "energy_above_hull_meV_per_atom": 118, "magnetic_order": "ferromagnetic"}, "notes_on_the_results": {"notes": ["They are fitted to E = −Σ J e·e over pairs of unit vectors, so a positive J favours parallel spins. There are 3 couplings, out to 11.2 Å, which take in those of longer bonds. The fit misses the energies by 0.00 meV per spin, where those energies span 1.7 meV per spin.", "All of one atom's couplings add up to: W +2.49 meV.", "In the model this order is stable against every small turn, so no spiral, canting or other order lies lower.", "The remaining notes are on the crystal's structure and ground state.", "The spins lie 7.9 Å or more apart and hardly couple, so they would be paramagnetic at all but the lowest temperatures.", "The gap in r²SCAN+U+rVV10 may be too narrow, but a U on Mo or W can also open a gap in a crystal that is really a metal."]}, "run_times": {"this_property": ["r²SCAN+U+rVV10 single point, 9 runs (spin-polarised): from 13 s (18 atoms, 48 k-points) to 1.8 min (36 atoms, 24 k-points) on 16 vCPUs (Intel Xeon), summing to 7.9 min.", "UppASD, classical Heisenberg Monte Carlo temperature scan with the model's ground state and spin waves (2 spins and 18 couplings per cell, supercells of some thousands of spins): 22 s on 16 vCPUs (AMD EPYC).", "Together these used 2.2 vCPU-hours."]}}